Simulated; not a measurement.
{"formula": "YNbRu2", "space_group": "P4/mmm", "property": "orbital make-up of the electronic states", "method": {"name": "r²SCAN, with Löwdin's projections of the states", "program": "our DFT code", "known_error": "In our tests on 61 crystals, our DFT code and VASP agreed within 0.05 eV on a centre and 1 point on a share nine times in ten, but another choice of orbitals often changes a share by 10 to 60% of itself, and typically moves a centre by 0.1 eV, or by 0.3 for an early metal's d and 0.7 for a metal's p."}, "notes": ["Our DFT code projects the states on free atoms' orbitals, made orthogonal by Löwdin's method, and our own script averages over energy, so counts and shares are approximate.", "A shell's centre is the mean energy of the middle 80% of its filled states, over all its element's atoms, and its marks are the means around their 10% and 90% points. Its count includes its share of the bonds, so a formally empty shell has one too.", "Energies are from the Fermi level, and states are counted down to −12 eV, or −17 for Y 4d and Nb 4d. A shell may have gaps between its marks, so its centre is a mean and needn't be a level. Weight in a distant band can pull a mark far out, and the centre too.", "Densities of states are of both spins, and are converged to about 5%, except beside narrow peaks and in dips. Those at the Fermi level are averaged over about 0.1 eV, so beside a steep edge they take in its tail.", "The rest of the states lies in shells that aren't named, such as most elements' outer s, or in no orbital, as between the atoms. Most metals' empty p shells aren't projected on, so their neighbours' counts and shares take in part of that weight.", "The d shell of Y is wide enough to take in part of the neighbours' states, so its weight in the filled states and at the Fermi level can be too high."], "structure": {"cell": {"a": 3.227, "c": 6.77}, "sites": [["Y", "1a", 0, 0, 0], ["Nb", "1b", 0, 0, 0.5], ["Ru", "2h", 0.5, 0.5, 0.2809]], "relaxed_in": "r²SCAN", "starting_structure": "a calculated one from the Open Quantum Materials Database"}, "values": {"filled_shells": {"Y 4d": {"electrons_per_atom": 2.1, "centre_eV": -2.53, "lower_mark_eV": -4.3, "upper_mark_eV": -0.9}, "Nb 4d": {"electrons_per_atom": 3.9, "centre_eV": -3.41, "lower_mark_eV": -4.8, "upper_mark_eV": -1.3}, "Ru 4d": {"electrons_per_atom": 7.3, "centre_eV": -2.77, "lower_mark_eV": -4.4, "upper_mark_eV": -1.4}}, "states_at_the_fermi_level_per_eV_per_atom": 0.41, "mean_states_per_eV_per_atom_in_ranges_from_the_fermi_level": {"−1.5 to 0 eV": 0.56, "−0.3 to 0 eV": 0.28, "0 to 0.3 eV": 0.76, "0 to 1.5 eV": 1.12}, "shares_at_the_fermi_level_percent": {"Ru 4d": 52, "Nb 4d": 24, "Y 4d": 14, "the rest": 10}, "states_at_the_fermi_level_per_eV_per_atom_of_its_element": {"Y 4d": 0.24, "Nb 4d": 0.39, "Ru 4d": 0.42}}, "ground_state": {"method": "r²SCAN", "program": "our DFT code", "energy_above_hull_meV_per_atom": 0, "magnetic_order": "none"}, "notes_on_the_results": {"notes": ["Within 1.5 eV of the Fermi level the density of states, per eV and atom and averaged over about 0.1 eV, is highest (1.61) at +1.15 eV. Within 1.5 eV of the Fermi level it is lowest (0.27) at −0.15 eV."]}, "run_times": {"this_property": ["Our DFT code, r²SCAN single point with density of states (4 atoms, 726 k-points, 4,000-point k-mesh for the density of states): 21 s on 4 vCPUs (AMD EPYC)."]}}